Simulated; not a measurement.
{"formula": "Ba3In2(PO4)4", "space_group": "P2_1/c", "property": "band gap under pressure", "method": {"name": "r²SCAN, from cells of slightly less and more volume with the shape and atoms relaxed, at 0 K", "program": "dft", "known_error": "In our tests of r²SCAN on nine mostly stiff crystals without moments, the gap's dE/d ln V was on average 1.0 eV from the measured one and its dE/dP 7 meV per GPa, though a soft crystal's error per GPa can be many times that."}, "notes": ["The remaining notes are on the crystal's structure and ground state.", "The gap in r²SCAN is typically 20 to 30% too narrow, by our tests."], "values": {"gap_slope_with_pressure_meV_per_GPa": 84.3, "gap_slope_with_log_volume_eV": -4.42, "least_direct_gap_slope_with_log_volume_eV": -4.42, "hydrostatic_bulk_modulus_GPa": 52.5}, "structure": {"cell": {"a": 8.781, "b": 9.673, "c": 9.177, "beta": 114.71}, "sites": [["Ba", "2a", 0, 0, 0], ["Ba", "4e", 0.2705, 0.1823, 0.4373], ["In", "4e", 0.2593, 0.6292, 0.2601], ["P", "4e", 0.0432, 0.6308, 0.8623], ["P", "4e", 0.4157, 0.5855, 0.679], ["O", "4e", 0.0356, -0.0085, 0.7193], ["O", "4e", 0.0849, 0.7039, 0.733], ["O", "4e", 0.081, 0.221, 0.6046], ["O", "4e", 0.2019, 0.5918, 0.0118], ["O", "4e", 0.2942, 0.623, 0.5063], ["O", "4e", 0.341, 0.0366, 0.232], ["O", "4e", 0.4068, 0.0554, 0.8098], ["O", "4e", 0.4396, 0.7131, 0.7908]], "relaxed_in": "r²SCAN", "starting_structure": "a calculated one from the Materials Project"}, "ground_state": {"method": "r²SCAN", "program": "dft", "energy_above_hull_meV_per_atom": 0, "band_gap_eV": 4.76, "magnetic_order": "none"}, "notes_on_the_results": {"notes": ["With 2% less and more volume (steps of 0.02 in ln V), and the shape and atoms relaxed, the pressure changes by +1.21 and −0.89 GPa, which is a bulk modulus of 52.5 GPa. Each 1% of volume changes a by 0.71%, b by 0.23% and c by 0.21%, and the angles too.", "The r²SCAN gap changes by +90 meV when squeezed and by −87 meV when stretched, so dE/d ln V is −4.42 eV and dE/dP is 84.3 meV per GPa.", "The gap stays direct, so the least direct gap has nearly the same slope."]}, "run_times": {"this_property": ["r²SCAN relaxation in a fixed cell, 9 runs (50 atoms, 60 k-points): from 38 s (5 steps) to 82 s (6 steps) on 16 vCPUs (AMD EPYC), summing to 9.0 min.", "r²SCAN single point with band energies, 3 runs (50 atoms, 16 k-points, bands at 56 k-points): 34 to 38 s each on 16 vCPUs (AMD EPYC), summing to 1.8 min.", "Together these used 2.9 vCPU-hours."]}}